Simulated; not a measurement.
{"formula": "Y2Zn3Ge", "space_group": "Pmm2", "property": "plasma frequency and Fermi velocity", "method": {"name": "r²SCAN", "program": "The DFT code and BoltzTraP2 26.3.1", "known_error": "In our tests on 28 metals, its plasma frequencies missed the measured ones by 13% in the median and were mostly too high, most of all in the magnets Fe and FeSn, at 1.7 and 2.6 times the measured."}, "notes": ["BoltzTraP2 interpolated the bands from 1884 irreducible k-points. The sums over the Fermi surface are at 300 K, without spin–orbit coupling. The plasma frequency is Drude's, unscreened. All electrons are taken to have one mean free path λ, which isn't calculated. Correlations that make electrons heavier are left out."], "structure": {"cell": {"a": 3.923, "b": 4.201, "c": 7.394}, "sites": [["Y", "1a", 0, 0, 0], ["Y", "1b", 0, 0.5, 0.478], ["Zn", "1c", 0.5, 0, 0.3273], ["Zn", "1c", 0.5, 0, 0.6569], ["Zn", "1d", 0.5, 0.5, 0.8175], ["Ge", "1d", 0.5, 0.5, 0.1506]], "relaxed_in": "r²SCAN", "starting_structure": "a calculated one, made by putting other elements into a structure from the Materials Project or the Crystallography Open Database and relaxing it with the learned potential PET-OMat"}, "values": {"plasma_frequency_eV": 4.28, "rms_fermi_velocity_1e5_m_per_s": 5.28, "resistivity_times_mean_free_path_1e-16_ohm_m2": 15.1, "lowest_plasma_frequency_eV": 3.56, "highest_plasma_frequency_eV": 4.84, "resistivity_times_mean_free_path_along_best_axis_1e-16_ohm_m2": 11.2, "resistivity_times_mean_free_path_along_worst_axis_1e-16_ohm_m2": 24.5}, "ground_state": {"method": "r²SCAN", "program": "dft", "energy_above_hull_meV_per_atom": 37, "magnetic_order": "none"}, "notes_on_the_results": {"notes": ["The plasma frequency is 4.84 eV along a, 4.34 along b and 3.56 along c, with a root mean square of 4.28. On their own k-mesh, these sums have 0.51 states per eV and atom at the Fermi level.", "The resistivity times λ is 11.2 × 10⁻¹⁶ Ω m² along a, 14.6 along b and 24.5 along c, with a harmonic mean of 15.1.", "The remaining notes are on the crystal's structure and ground state.", "Another structure of this formula, one from Alexandria in space group Fmmm, lies 17 meV per atom below the crystal."]}, "run_times": {"this_property": ["r²SCAN single point with band energies (6 atoms, 392 k-points, bands at 120 k-points): 17 s on 4 vCPUs (AMD EPYC).", "r²SCAN single point with band energies, 6 runs (6 atoms, 392 k-points): from 8 s (bands at 276 k-points) to 23 s (bands at 1,884 k-points) on 16 vCPUs (AMD EPYC), summing to 73 s.", "BoltzTraP2, band interpolation and Boltzmann transport, 4 runs (6 atoms, 5 bands): from 8 s (120 irreducible k-points) to 20 s (1,884 irreducible k-points) on 4 vCPUs (Intel Xeon), summing to 45 s.", "Together these used 24 vCPU-minutes."]}}